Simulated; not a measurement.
{"formula": "Rb2Cu2NiF6", "space_group": "C2/m", "property": "effective masses", "method": {"name": "r²SCAN+U without spin–orbit coupling or phonons, as the bare bands' conductivity masses, averaged over each edge's carriers at 300 K", "program": "The DFT code and BoltzTraP2 26.3.1"}, "notes": ["A carrier's mass is the harmonic mean over directions.", "The distance to the next band is the least at one k-point, among the states within 0.1 eV of the edge.", "The moments are held in their order, which a real crystal may have lost at 300 K. Another order, even of nearly the same energy, can halve or double a heavy mass.", "These masses can depend strongly on the U, and with the same U two codes differed by a quarter in one of our tests. Real carriers in such a crystal may hop as small polarons, which are left out.", "The remaining notes are on the crystal's structure and ground state.", "In our tests on five chlorides and bromides, the gap in r²SCAN with a U was up to 1.5 eV too narrow. We have tested no fluoride, whose gap may be several eV too narrow.", "r²SCAN+U can choose the wrong magnetic order, or give one to a crystal that really has none."], "caution": "Some of these results are doubtful; see the notes after them.", "values": {"electron_mass_mₑ": 0.73, "electron_masses_by_direction_mₑ": {"along b": 0.53, "at 18° from a": 0.85, "at 18° from the normal to the ab plane": 0.96}, "electron_density_of_states_mass_mₑ": 0.75, "effective_density_of_conduction_states_at_300_K_per_cm3": 1.6e+19, "distance_to_the_next_conduction_band_of_its_spin_eV": 0.81, "hole_mass_mₑ": 5.7, "hole_masses_by_direction_mₑ": {"at 2° from c": 2.5, "along b": 11, "at 2° from the normal to the bc plane": 28}, "hole_density_of_states_mass_mₑ": 9.3, "effective_density_of_valence_states_at_300_K_per_cm3": 7.2e+20, "distance_to_the_next_valence_band_of_its_spin_eV": 0.06}, "structure": {"cell": {"a": 10.168, "b": 6.351, "c": 5.934, "beta": 116.09}, "sites": [["Rb", "4i", 0.2167, 0, 0.6698], ["Cu", "4i", 0.4558, 0, 0.261], ["Ni", "2a", 0, 0, 0], ["F", "4i", 0.2198, 0, 0.1782], ["F", "8j", -0.0037, 0.2158, 0.2474]], "relaxed_in": "r²SCAN+U (U = 2.4 eV on Ni)", "starting_structure": "a calculated one from the Alexandria database"}, "ground_state": {"method": "r²SCAN+U", "program": "dft", "energy_above_hull_meV_per_atom": 179, "magnetic_order": "antiferromagnetic"}, "notes_on_the_results": {"notes": ["The gap of these bands, 1.91 eV, is well under HSE06's, 3.35, but HSE06 can overstate the gaps of such compounds, so either may be the nearer.", "The magnetic cell is twice as large as the crystal's primitive cell. That folds the bands, so the next band can be the same one, brought from another wavevector."], "on_the_method": {"known_error": "We have no test on magnets or on bands as narrow as its holes', whose masses depend strongly on the functional and the U, and whose real carriers often hop as small polarons."}}, "run_times": {"this_property": ["r²SCAN+U single point with band energies, 6 runs (22 atoms, 120 k-points, spin-polarised): from 18 s (bands at 57 k-points) to 3.4 min (bands at 320 k-points) on 16 vCPUs, summing to 7.6 min.", "BoltzTraP2, band interpolation and Boltzmann transport (22 atoms, 18 bands, 572 irreducible k-points): 8 s on 4 vCPUs (Intel Xeon).", "Together these used 2.0 vCPU-hours."]}}